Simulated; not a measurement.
{"formula": "C10H8F2O2", "space_group": "P-1", "property": "refractive index and optical absorption", "method": {"name": "r²SCAN+rVV10 by independent particles, moved to HSE06's gap, without excitons, local fields, phonons or spin–orbit coupling", "program": "dft", "known_error": "In our tests on three crystals of molecules or rare-gas atoms the refractive index was 6 to 9% too high, partly because their relaxed cells are denser than the measured ones."}, "notes": ["The onsets rest on HSE06's gap, which is too narrow in such crystals, and leave out excitons, which lower a real edge and so take back much of that error, or reverse it. In our two tests, that gap lay 0.3 and 0.4 eV above the measured edge of absorption.", "Coordinates of k are in the reciprocal axes of the conventional cell.", "The remaining notes are on the crystal's structure and ground state.", "In a crystal of molecules, the gap in r²SCAN+rVV10 was typically 35 to 45% narrower than by G₀W₀ in our tests."], "values": {"refractive_index_at_long_wavelengths": 1.63, "electronic_permittivity": 2.67, "refractive_index_at_589_nm": 1.65, "refractive_index_at_589_nm_by_polarisation": {"nearly perpendicular to the ac plane": 1.6, "at 22° from a": 1.65, "at 9° from c": 1.69}, "birefringence_at_long_wavelengths": 0.094, "birefringence_at_589_nm": 0.1, "abbe_number": 64, "onset_of_direct_absorption_at_1_per_μm_eV": 6.15, "onset_above_band_gap_eV": 0.03, "onset_of_direct_absorption_at_10_per_μm_eV": 6.7, "direct_absorption_at_589_nm_per_μm": 0, "efficiency_of_an_ideal_solar_cell_0.5_μm_thick_by_direct_absorption_percent": 0.0}, "structure": {"cell": {"a": 5.961, "b": 6.273, "c": 10.493, "alpha": 93.58, "beta": 101.73, "gamma": 92.96}, "sites": [["C", "2i", 0.0369, 0.4262, 0.287], ["C", "2i", 0.0241, 0.2336, 0.1802], ["C", "2i", 0.0595, 0.9227, 0.7254], ["C", "2i", 0.0427, 0.7325, 0.621], ["C", "2i", 0.0862, 0.7522, 0.9577], ["C", "2i", 0.2131, 0.2236, 0.4352], ["C", "2i", 0.1975, 0.0334, 0.3308], ["C", "2i", 0.2939, 0.3826, 0.3429], ["C", "2i", 0.2791, 0.1918, 0.2368], ["C", "2i", 0.4372, 0.6902, 0.0961], ["H", "2i", 0.0282, 0.4183, 0.7335], ["H", "2i", 0.2003, 0.0435, 0.7544], ["H", "2i", 0.2594, 0.8766, 0.3504], ["H", "2i", 0.4331, 0.5054, 0.3706], ["H", "2i", 0.4078, 0.1635, 0.1786], ["H", "2i", 0.3812, 0.53, 0.1165], ["H", "2i", 0.3832, 0.3032, 0.9109], ["H", "2i", 0.4072, 0.8061, 0.1713], ["O", "2i", 0.0111, 0.2522, 0.9512], ["O", "2i", 0.3132, 0.7384, 0.9697], ["F", "2i", 0.2034, 0.6933, 0.5482], ["F", "2i", 0.3073, 0.2146, 0.5645]], "relaxed_in": "r²SCAN+rVV10", "starting_structure": "a measured one from the Crystallography Open Database"}, "ground_state": {"method": "r²SCAN+rVV10", "program": "dft", "energy_above_hull_meV_per_atom": 505, "magnetic_order": "none"}, "notes_on_the_results": {"notes": ["Every transition is moved up by 1.26 eV, which makes the least direct gap 6.14 eV, as in HSE06. The band gap in HSE06 is 6.12 eV, and without phonons nothing is absorbed between the two.", "The transition across r²SCAN+rVV10's least direct gap, at a point near k = (0.31, 0.1, −0.6), is weak: its Kane energy 2|p|²/m is 0.05 eV, as a mean over polarisations. The first transition at that point whose mean Kane energy is 1 eV or more lies 1.53 eV higher.", "Some polarisation reaches 1 per μm at 6.14 eV, and at 6.84 eV all of them do, a spread of 0.69 eV. The first polarisation lies at 38° from c and the last at 17° from a, 90° apart. In between, the strongest absorption falls back to 1.0 per μm, at 6.43 eV.", "Up to 13 eV, the mean ε₂, smoothed by 0.1 eV, has peaks of 0.92 at 6.8 eV, 1.2 at 7.7 eV, 2.2 at 9.9 eV and 4.2 at 12.2 eV.", "The remaining notes are on the crystal's structure and ground state.", "Its volume ends 7% smaller than in the measured structure from which it began. The calculation leaves out thermal and zero-point expansion."]}, "run_times": {"this_property": ["HSE06 single point with band energies (44 atoms, 18 k-points, bands at 8 k-points): 22 s on 16 vCPUs (AMD EPYC).", "r²SCAN+rVV10 single point with independent-particle optics (44 atoms, 48 k-points, 24-point k-mesh for the optics, 173 bands, k·p interpolation between the k-points): 31 s on 16 vCPUs (AMD EPYC).", "r²SCAN+rVV10 single point with independent-particle optics (44 atoms, 48 k-points, 1 k-point for the optics, 69 empty bands): 25 s on 16 vCPUs (AMD EPYC).", "Together these used 21 vCPU-minutes."]}}